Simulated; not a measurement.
{"material": "Pd(111) on MgTiO₃(0001) (ilmenite structure)", "family": "metal films on oxides and halides", "design": {"metal": "Pd(111)", "substrate": "MgTiO3(0001)"}, "interface": "Pd(111) on MgTiO₃(0001) (ilmenite structure)", "metal_structure": "fcc", "model": "A clean film on a clean face, at 0 K. It is strained to a common cell with at least six of its atoms to a layer, and never to a smaller one or a multiple of that, even where the two lattices match, so it usually meets the face at many different sites. The work of adhesion is the work to part them, or twice the metal's surface energy if that is less. The contact angle follows from it by the Young–Dupré equation.", "method": "r²SCAN+rVV10 with PAW at 450 eV, in the DFT code. The learned potential PET-MAD searched for the face's reconstruction and the film's placing, and DFT relaxed the lowest that it found, with the ceramic's lower half held and the film's outer layers rigid. There is no dipole correction. Each material's crystal and surface energy, and an insulator's band edges, were calculated once beforehand, and aren't among this design's timed runs.", "check_against_measurements": {"summary": "The work of adhesion was compared with published wetting, mostly read at second hand (Harding 1970, Ogino 1973, Li 1992, Gladkikh 2015, and others). Nearly all is of liquid drops, whose works were divided by 0.78, the median ratio of the liquids' measured tensions to the calculated surface energies. On 46 pairs, changes were 0.73 J/m² off, against 0.84 for predicting none, but changes of substrate alone were no better than predicting none, and Fe, Co and Ni on silica came out about 1 J/m² too low. So the least change is supported only for a change of metal. A single contact angle, fitted to all pairs, does better, at 0.60. Pairs that reacted in the laboratory were left out, though some are allowed here, such as Ti on MgO. The angle was not scored, and the height and the barrier are unchecked. Three pairs that were found later, on Y₂O₃ and BaTiO₃, were missed by 0.4 to 0.6 J/m², and leave those figures nearly as they are. Only 16 of the listed crystals were compared, so the rest are unchecked, as are films of Sb, Bi and compounds.", "properties": {"work of adhesion": {"bar": "missed, with an error in a change of 0.73 J/m² where at most 0.45 was allowed, and 73% of signs right where 80% were needed", "least_change_taken_as_resolved": "0.8 J/m²"}}, "failed": {"a work of adhesion's change between two substrates": "an error in a change of 0.68 J/m², against a bar of 0.45 and 0.60 for predicting no change"}}, "warnings": ["There is no Hubbard U, and no spin unless the metal is a magnet, so electrons that pass to the oxide's cations are poorly described."], "work_of_adhesion_J_per_m2": 1.0, "work_to_part_J_per_m2": 1.0, "work_to_part_before_sides_relax_J_per_m2": 1.12, "work_to_part_by_PET_MAD_J_per_m2": 0.62, "given_back_as_sides_relax_J_per_m2": {"film": 0.06, "ceramic": 0.06}, "contact_angle_degrees": 118, "metal_surface_energy_J_per_m2": 1.89, "ceramic_surface_energy_mean_of_both_faces_J_per_m2": 1.4, "first_layer_above_highest_ceramic_atom_angstrom": 2.16, "first_layer_to_nearest_ceramic_atom": {"Pd–Mg": {"least_angstrom": 2.55, "mean_angstrom": 2.91, "film_atoms": 13, "film_atoms_near_the_least": 6, "near_means_within_angstrom": 0.35}, "Pd–O": {"least_angstrom": 2.43, "mean_angstrom": 2.89, "film_atoms": 13, "film_atoms_near_the_least": 3, "near_means_within_angstrom": 0.35}, "Pd–Ti": {"least_angstrom": 3.54, "mean_angstrom": 3.95, "film_atoms": 13, "film_atoms_near_the_least": 6, "near_means_within_angstrom": 0.35}}, "in_the_top_angstrom_of_a_cell_of_the_bare_face": "1 Mg and 3 O", "area_angstrom2": 88.1, "film_principal_strains": [0.0166, 0.0166], "angle_as_laid_between_film_shortest_in_plane_bond_and_face_shortest_repeat_degrees": 13.9, "k_mesh": [3, 3, 1], "electron_barrier_with_HSE06_edges_eV": 2.77, "ceramic_HSE06_gap_on_its_mesh_eV": 5.34, "barrier_range_over_the_middle_atoms_eV": 0.13, "barrier_definition": "The bulk's HSE06 conduction edge, lined up on the electrostatic potential at the slab's middle atoms, less the slab's r²SCAN+rVV10 Fermi level. The range is the span of those atoms' line-ups. That span is between single sites of a thin, relaxed slab, and isn't the mean's error. In 173 test designs the innermost atoms alone moved the mean by at most about 0.25 eV.", "bulk_HSE06_and_r2SCAN_edges_seconds_on_16_CPUs": 20, "crystals": ["MgTiO₃ is indexed in R-3, with a = 5.043 Å, c = 13.833 Å, as DFT relaxed it. It started from the Crystallography Open Database's entry 9003758, which PET-MAD relaxed first."], "structure_relaxed_by_PET_MAD": {"cell_angstrom": [[10.087, 0.0, 0.0], [5.043, 8.735, 0.0], [0.0, 0.0, 27.527]], "elements": ["Mg", "Mg", "Mg", "Mg", "O", "O", "O", "O", "O", "O", "O", "O", "O", "O", "O", "O", "Ti", "Ti", "Ti", "Ti", "Ti", "Ti", "Ti", "Ti", "O", "O", "O", "O", "O", "O", "O", "O", "O", "O", "O", "O", "Mg", "Mg", "Mg", "Mg", "Mg", "Mg", "Mg", "Mg", "O", "O", "O", "O", "O", "O", "O", "O", "O", "O", "O", "O", "Ti", "Ti", "Ti", "Ti", "Ti", "Ti", "Ti", "Ti", "O", "O", "O", "O", "O", "O", "O", "O", "O", "O", "O", "O", "Mg", "Mg", "Mg", "Mg", "Pd", "Pd", "Pd", "Pd", "Pd", "Pd", "Pd", "Pd", "Pd", "Pd", "Pd", "Pd", "Pd", "Pd", "Pd", "Pd", "Pd", "Pd", "Pd", "Pd", "Pd", "Pd", "Pd", "Pd", "Pd", "Pd", "Pd", "Pd", "Pd", "Pd", "Pd", "Pd", "Pd", "Pd", "Pd", "Pd", "Pd", "Pd", "Pd", "Pd", "Pd", "Pd", "Pd", "Pd", "Pd", "Pd", "Pd", "Pd", "Pd", "Pd", "Pd", "Pd"], "positions_angstrom": [[2.519, 1.453, 5.5], [5.041, 5.821, 5.5], [7.562, 1.453, 5.5], [10.084, 5.821, 5.5], [3.491, 3.042, 5.79], [6.013, 7.41, 5.79], [8.534, 3.042, 5.79], [11.056, 7.41, 5.79], [5.7, 1.501, 5.789], [8.222, 5.868, 5.789], [10.744, 1.501, 5.789], [13.265, 5.868, 5.789], [5.932, 4.185, 5.789], [8.453, 8.552, 5.789], [10.975, 4.185, 5.789], [13.497, 8.552, 5.789], [15.128, 8.733, 6.62], [12.606, 4.366, 6.62], [10.085, 8.733, 6.62], [7.563, 4.366, 6.62], [5.042, 2.91, 7.114], [7.563, 7.278, 7.114], [10.085, 2.91, 7.114], [12.607, 7.278, 7.114], [4.088, 4.294, 7.987], [6.609, 8.661, 7.987], [9.131, 4.294, 7.987], [11.653, 8.661, 7.987], [4.322, 1.392, 7.987], [6.844, 5.76, 7.987], [9.365, 1.392, 7.987], [11.887, 5.76, 7.987], [6.716, 3.046, 7.987], [9.238, 7.413, 7.987], [11.76, 3.046, 7.987], [14.281, 7.413, 7.987], [2.522, 1.456, 8.915], [5.043, 5.824, 8.915], [7.565, 1.456, 8.915], [10.086, 5.824, 8.915], [0.001, -0.001, 9.494], [2.52, 4.363, 9.49], [5.039, 0.001, 9.488], [7.559, 4.372, 9.49], [0.96, 1.552, 10.398], [3.496, 5.868, 10.432], [5.967, 1.529, 10.473], [8.528, 5.91, 10.399], [3.244, 0.089, 10.431], [5.767, 4.392, 10.476], [8.267, 0.065, 10.398], [10.794, 4.437, 10.402], [3.382, 2.788, 10.47], [5.897, 7.114, 10.395], [8.376, 2.775, 10.434], [10.938, 7.137, 10.404], [5.034, 2.902, 11.356], [7.568, 7.282, 11.276], [10.075, 2.926, 11.277], [12.612, 7.265, 11.274], [2.47, 1.456, 11.796], [5.068, 5.842, 11.797], [7.579, 1.42, 11.789], [10.083, 5.832, 11.774], [6.573, 2.68, 12.752], [9.11, 7.164, 12.606], [11.606, 2.804, 12.615], [14.171, 7.164, 12.595], [4.444, 4.344, 12.751], [6.854, 8.679, 12.59], [9.414, 4.325, 12.6], [11.962, 8.649, 12.609], [4.074, 1.662, 12.742], [6.708, 6.0, 12.604], [9.205, 1.633, 12.605], [11.725, 6.004, 12.607], [15.105, 8.74, 13.162], [12.626, 4.377, 13.046], [10.086, 8.76, 13.007], [7.55, 4.32, 13.021], [24.341, 11.692, 15.317], [27.01, 12.329, 15.426], [19.689, 13.068, 15.175], [27.799, 15.07, 15.315], [22.382, 13.774, 15.479], [20.43, 15.731, 15.373], [23.538, 9.034, 15.391], [25.106, 14.379, 15.333], [23.178, 16.407, 15.306], [16.223, 9.68, 15.424], [25.92, 17.068, 15.469], [18.925, 10.382, 15.179], [21.633, 11.063, 15.181], [24.723, 10.138, 17.587], [17.388, 10.801, 17.602], [20.065, 11.487, 17.482], [18.135, 13.487, 17.544], [22.768, 12.136, 17.564], [20.796, 14.146, 17.598], [28.963, 16.181, 17.579], [25.472, 12.82, 17.592], [23.573, 14.862, 17.603], [21.618, 16.828, 17.584], [26.272, 15.485, 17.603], [19.27, 8.817, 17.557], [21.988, 9.508, 17.596], [15.013, 8.567, 19.78], [17.729, 9.239, 19.78], [20.445, 9.91, 19.78], [18.505, 11.926, 19.78], [23.16, 10.582, 19.78], [21.22, 12.598, 19.78], [19.281, 14.614, 19.78], [25.876, 11.254, 19.78], [23.936, 13.27, 19.78], [21.996, 15.286, 19.78], [26.652, 13.942, 19.78], [24.712, 15.958, 19.78], [27.428, 16.63, 19.78], [24.324, 11.702, 22.027], [27.04, 12.374, 22.027], [19.669, 13.046, 22.027], [27.816, 15.062, 22.027], [22.384, 13.718, 22.027], [20.444, 15.734, 22.027], [23.548, 9.015, 22.027], [25.1, 14.39, 22.027], [23.16, 16.406, 22.027], [16.177, 9.686, 22.027], [25.876, 17.078, 22.027], [18.893, 10.358, 22.027], [21.608, 11.03, 22.027]]}, "structure_relaxed_by_DFT": {"cell_angstrom": [[10.087, 0.0, 0.0], [5.043, 8.735, 0.0], [0.0, 0.0, 27.527]], "elements": ["Mg", "Mg", "Mg", "Mg", "O", "O", "O", "O", "O", "O", "O", "O", "O", "O", "O", "O", "Ti", "Ti", "Ti", "Ti", "Ti", "Ti", "Ti", "Ti", "O", "O", "O", "O", "O", "O", "O", "O", "O", "O", "O", "O", "Mg", "Mg", "Mg", "Mg", "Mg", "Mg", "Mg", "Mg", "O", "O", "O", "O", "O", "O", "O", "O", "O", "O", "O", "O", "Ti", "Ti", "Ti", "Ti", "Ti", "Ti", "Ti", "Ti", "O", "O", "O", "O", "O", "O", "O", "O", "O", "O", "O", "O", "Mg", "Mg", "Mg", "Mg", "Pd", "Pd", "Pd", "Pd", "Pd", "Pd", "Pd", "Pd", "Pd", "Pd", "Pd", "Pd", "Pd", "Pd", "Pd", "Pd", "Pd", "Pd", "Pd", "Pd", "Pd", "Pd", "Pd", "Pd", "Pd", "Pd", "Pd", "Pd", "Pd", "Pd", "Pd", "Pd", "Pd", "Pd", "Pd", "Pd", "Pd", "Pd", "Pd", "Pd", "Pd", "Pd", "Pd", "Pd", "Pd", "Pd", "Pd", "Pd", "Pd", "Pd", "Pd", "Pd"], "positions_angstrom": [[2.519, 1.453, 5.5], [5.041, 5.821, 5.5], [7.562, 1.453, 5.5], [10.084, 5.821, 5.5], [3.491, 3.042, 5.79], [6.013, 7.41, 5.79], [8.534, 3.042, 5.79], [11.056, 7.41, 5.79], [5.7, 1.501, 5.789], [8.222, 5.868, 5.789], [10.744, 1.501, 5.789], [13.265, 5.868, 5.789], [5.932, 4.185, 5.789], [8.453, 8.552, 5.789], [10.975, 4.185, 5.789], [13.497, 8.552, 5.789], [15.128, 8.733, 6.62], [12.606, 4.366, 6.62], [10.085, 8.733, 6.62], [7.563, 4.366, 6.62], [5.042, 2.91, 7.114], [7.563, 7.278, 7.114], [10.085, 2.91, 7.114], [12.607, 7.278, 7.114], [4.088, 4.294, 7.987], [6.609, 8.661, 7.987], [9.131, 4.294, 7.987], [11.653, 8.661, 7.987], [4.322, 1.392, 7.987], [6.844, 5.76, 7.987], [9.365, 1.392, 7.987], [11.887, 5.76, 7.987], [6.716, 3.046, 7.987], [9.238, 7.413, 7.987], [11.76, 3.046, 7.987], [14.281, 7.413, 7.987], [2.522, 1.456, 8.915], [5.043, 5.824, 8.915], [7.565, 1.456, 8.915], [10.086, 5.824, 8.915], [0.001, -0.002, 9.475], [2.524, 4.362, 9.474], [5.04, 0.001, 9.474], [7.56, 4.366, 9.475], [0.959, 1.544, 10.397], [3.49, 5.87, 10.429], [5.976, 1.535, 10.456], [8.528, 5.906, 10.396], [3.242, 0.081, 10.423], [5.76, 4.396, 10.461], [8.272, 0.063, 10.397], [10.797, 4.434, 10.401], [3.383, 2.783, 10.458], [5.893, 7.119, 10.394], [8.384, 2.774, 10.429], [10.94, 7.134, 10.401], [5.036, 2.9, 11.341], [7.564, 7.275, 11.271], [10.085, 2.921, 11.275], [12.609, 7.272, 11.274], [2.483, 1.446, 11.784], [5.059, 5.836, 11.784], [7.58, 1.429, 11.778], [10.084, 5.83, 11.769], [6.579, 2.703, 12.726], [9.106, 7.158, 12.596], [11.62, 2.801, 12.588], [14.17, 7.159, 12.59], [4.431, 4.335, 12.726], [6.865, 8.675, 12.585], [9.421, 4.322, 12.595], [11.946, 8.659, 12.583], [4.094, 1.648, 12.716], [6.704, 5.99, 12.578], [9.207, 1.631, 12.599], [11.724, 6.008, 12.605], [15.112, 8.736, 13.14], [12.619, 4.377, 13.035], [10.082, 8.741, 13.043], [7.562, 4.331, 13.039], [24.342, 11.702, 15.259], [27.008, 12.337, 15.406], [19.68, 13.073, 15.15], [27.793, 15.079, 15.258], [22.381, 13.777, 15.473], [20.428, 15.737, 15.34], [23.541, 9.036, 15.352], [25.103, 14.39, 15.305], [23.179, 16.407, 15.245], [16.217, 9.681, 15.393], [25.916, 17.073, 15.471], [18.92, 10.377, 15.168], [21.635, 11.065, 15.15], [24.731, 10.144, 17.544], [17.39, 10.798, 17.561], [20.069, 11.491, 17.45], [18.138, 13.499, 17.498], [22.779, 12.133, 17.522], [20.786, 14.154, 17.56], [28.961, 16.192, 17.538], [25.469, 12.823, 17.554], [23.58, 14.875, 17.564], [21.617, 16.824, 17.542], [26.281, 15.48, 17.567], [19.259, 8.82, 17.521], [22.002, 9.522, 17.557], [15.017, 8.569, 19.73], [17.733, 9.241, 19.73], [20.448, 9.913, 19.73], [18.509, 11.928, 19.73], [23.164, 10.585, 19.73], [21.224, 12.6, 19.73], [19.284, 14.616, 19.73], [25.88, 11.256, 19.73], [23.94, 13.272, 19.73], [22.0, 15.288, 19.73], [26.656, 13.944, 19.73], [24.716, 15.96, 19.73], [27.431, 16.632, 19.73], [24.328, 11.704, 21.977], [27.043, 12.376, 21.977], [19.672, 13.048, 21.977], [27.819, 15.064, 21.977], [22.388, 13.72, 21.977], [20.448, 15.736, 21.977], [23.552, 9.017, 21.977], [25.104, 14.392, 21.977], [23.164, 16.408, 21.977], [16.181, 9.689, 21.977], [25.88, 17.08, 21.977], [18.896, 10.361, 21.977], [21.612, 11.032, 21.977]]}, "notes_on_the_results": {"warnings": ["The ceramic's top, from which the height is taken, is at its highest Mg, and 0.24 Å above the bare face's. Of the atoms in its outer 1 Å, 4 of 4 Mg have risen by 0.14 to 0.24 Å and 3 of 12 O have risen by 0.11 to 0.12 Å. The rest have kept their heights within 0.1 Å."]}, "run_times": ["search of a film's placings with PET-MAD (132 atoms): 69 s on 16 vCPUs (AMD EPYC).", "r²SCAN+rVV10 relaxation of a slab, 5 runs (52 to 132 atoms): 53 to 623 s each on 16 vCPUs (AMD EPYC, Intel Xeon).", "r²SCAN+rVV10 levels of a slab (132 atoms): 140 s on 16 vCPUs (AMD EPYC)."]}